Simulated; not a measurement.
{"title": "Selective deposition: a molecule's loss from a full layer of SiMe₂(C₂H₄CF₃)(NMe₂) [(dimethylamino)dimethyl(3,3,3-trifluoropropyl)silane] on amorphous SiO₂ with 4.1 OH per nm², by heat", "notation": "A star marks what is bound to the surface. Where an atom or a bond is called the face's, it may be the layer's.", "scope": "Only a few sorts of loss were searched, and “the by-product” is whatever leaves the layer. The molecule's going back as it came isn't among them. A step that takes a proton of the face's was tried only for a molecule with one nearby. No other isomer of what leaves was searched.", "series": [{"series": "Selective deposition: a molecule's loss from a layer of SiMe₂(C₂H₄CF₃)(NMe₂) [(dimethylamino)dimethyl(3,3,3-trifluoropropyl)silane] on each surface, by heat", "what_changes": "the surface"}, {"series": "Selective deposition: a molecule's loss from a layer of each inhibitor on amorphous SiO₂ with 4.1 OH per nm², by heat", "what_changes": "the inhibitor"}], "method": {"slab": "The slab was cut from a glass that the learned potential PET-MAD-S 1.6 quenched from the melt, and that r²SCAN+rVV10 relaxed to zero stress. Its lower part is held, and the cut bonds there are capped with H or OH. That potential chose which silanols to condense, and annealed the top, and r²SCAN+rVV10 then chose among several forms. It carries a layer of SiC₅H₁₀F₃ from SiMe₂(C₂H₄CF₃)(NMe₂), held by Si–O bonds, in place of some of the face's H (SiMe₂(C₂H₄CF₃)(NMe₂) + H* → SiC₅H₁₀F₃* + C₂H₇N), with 3 in the cell, or 2.1 per nm². Learned potentials proposed that packing, and it's full by our own criterion. For each sort of loss up to three molecules were tried, from the half that the potential finds better held (or the nearest pairs, for a disulfide), and the easiest is given. A weaker one may go sooner, and the last ones later. For this record DFT relaxed all but the 34 held atoms of the slab's 155 (Si₃₂C₁₅H₃₉O₆₀F₉), in a periodic cell of 12.05 by 12.04 Å at 91° (1.45 nm²) that is 30 Å high.", "dft": "Plane-wave PAW DFT, with a cutoff of 570 eV (around which the plane waves fade out), the Γ point alone, Gaussian smearing of 0.01 eV and a dipole correction. Each gas is one molecule in a box, at the same cutoff. Structures were converged on r²SCAN+rVV10's own forces, to 0.03 eV/Å unless a doubt says otherwise, by our optimiser, in which a learned potential only chooses the next point. Each energy is then a single point with a search for lower electronic states, magnetic ones included. The values in HSE06-D3(BJ), optB88-vdW, rev-vdW-DF2 and ωB97M-V are such single points on r²SCAN+rVV10's structures, and not those methods' own minima or saddles.", "search_for_reactions": "The sorts of reaction were chosen by rule, from the molecule's groups and the face's sites. Each was searched with the potential PET-MAD (PET-MAD-S 1.6, learned from r²SCAN without spin), with D3(BJ) added, from many conformers at a few sites of each kind, by climbing from half-made bonds and by driving them. DFT followed the likeliest paths of the likeliest sorts, going by their tops and by how firmly their products are held. A product is its own path's, and a lower one may lie at another site. No barrier was searched for between the layer and a path's own start. A lower path, or another reaction altogether, may exist.", "warnings": "The optimiser's points go through the program's interface for dynamics, which can warn of a trajectory's energy whenever the search jumps to an unrelated structure. A real change of electronic state at a given structure shows against its single point, and is then listed as a doubt.", "states": "All of these are r²SCAN+rVV10's, unless a key names another method. An atom's number is its place in the cell, and a bonded neighbour is any atom within about 1.3 times the sum of the covalent radii, which at a saddle can be a mere contact. Energies count from the surface before the step, with any arriving gas far away. A slab's gap and edges are those of the whole thin slab at its k-points, surface states and underside included, so they aren't the material's own. Where a molecule has no bound empty level, its LUMO is a state of its box. The dipole is the whole cell's, and is positive where its positive end is on top. Positions are those of the molecule and the atoms that hold it, with the vacuum along +z."}, "known_errors": ["This method's transition states missed our check against measurements: r²SCAN+rVV10 put 18 of 19, mostly of small molecules on silicon and metals, lower against the gas than experiments do, and was off by 0.38 eV on average (76% of their mean size, or 3.7 decades in a rate at 250 °C), and rev-vdW-DF2 by 0.30 eV (59%). A second check judged r²SCAN+rVV10's mean errors by pass marks that we fixed beforehand. Its measurements are mostly of small molecules, and its desorptions mostly of weakly bound ones, near 200 K. The 55 free-energy barriers to desorption from metals were 22% off, mostly too high, which passes, but is no better than guessing one value for all (rev-vdW-DF2 was 30% off, mostly too low, and misses). Without Au and Ag r²SCAN+rVV10's error is 32%, which would miss. The 31 on bare oxides and graphite were 18% off, which passes (rev-vdW-DF2 was 29% off, and misses). The 20 prefactors of desorption were 1.5 decades off, mostly too high, which only just passes, but is no better than guessing one value for all. The 16 free-energy barriers to a first reaction on metals were 26% off, mostly too low, which misses (rev-vdW-DF2 was 26% off, mostly too low, and misses). The 14 free-energy barriers to a layer's decomposition on metals were 51% off, mostly too high, which misses, and is no better than guessing one value for all (rev-vdW-DF2 was 50% off, and misses). The worst was four times too high, in a perfect layer that left its fragments no free site, and 3 more layers gave no value. The 10 chances that a precursor reacts at a collision were 4.2 decades off, too high in 8, which misses, and is no better than guessing one value for all (rev-vdW-DF2 was 4.0 decades off, too high in 8, and misses). About half of those references are our estimates from the dose that saturates a face, whereas the calculation is for its best site. The 12 chances that H₂ or CH₄ reacts at a collision with a metal were 1.6 decades off, too high in 12, which passes (rev-vdW-DF2 was 1.0 decades off, too high in 10, and passes). The 43 full layers' densities were 27% off, which misses. On metals the outcome was right for 42 of 43 molecules that react on heating, and 18 of 27 that leave whole, which misses. Another 5 of its slowest cases hadn't ended. No rate was checked for a precursor of Mo, Ru or Hf, on a native oxide, or for any precursor on a layer.", "Outside the rates, energies are electronic ones, extrapolated to no smearing, with no zero-point, thermal or entropy terms and no spin–orbit coupling. They hold for this slab and coverage, and the slab's size wasn't varied for this case.", "The layer is one small, perfect patch, and its neighbours' rearranging adds noise to every energy. A molecule beside a gap, a step or an earlier loss may go much sooner. One that has made further bonds to the face or to its neighbours, which this layer leaves out, may go much later.", "These are calculated steps on ideal slabs, and no forecast of whether or where a film grows, even where the methods agree. A rule that we built on such steps called 22 of 50 published cases of selective deposition rightly (44%), where always saying “no selectivity” gets 25.", "The SiO₂ slab isn't in its lowest form. The values here count from the slab as it was prepared, unless they say otherwise."], "doubts": ["This is one patch of 1.5 nm² of one glass, whose sites differ from each other and from other patches'. It has strained small rings, and hollows about 5 Å deep."], "reactions": [{"sort": "leaving with a proton of the face's", "equation": "C₅H₁₀F₃OSi* + H* → C₅H₁₁F₃OSi", "reacting_bonds": {"where_the_path's_search_began": "with the proton of an OH bonded to one Si, for the second molecule that was tried", "bonds_to_form": ["H95–O98", "O94–Si79"], "bonds_to_break": ["O94–H95", "O98–Si79"]}, "outcome": "No saddle was found. The path rose to a shallow minimum 2.11 eV above its start. So as far as it was followed, the step needs only the rise to the products apart. The rest of the way to the gas wasn't calculated.", "reference": "Its energies count from another form of the surface, 0.09 eV below the prepared one in r²SCAN+rVV10.", "values": [{"quantity": "reaction energy with all the products on the surface, from the surface before it", "eV": {"r²SCAN+rVV10": 2.1, "HSE06-D3(BJ)": 2.03, "optB88-vdW": 1.97, "rev-vdW-DF2": 1.88, "ωB97M-V": 2.1}, "agreement": "The slab's 5 methods with dispersion agree on the sign, and span 0.22 eV, or 10% of r²SCAN+rVV10's value."}, {"quantity": "reaction energy with the by-product in the gas, from the surface before it", "eV": {"r²SCAN+rVV10": 2.99, "HSE06-D3(BJ)": 2.9, "optB88-vdW": 3.17, "rev-vdW-DF2": 2.67, "ωB97M-V": 3.04}, "agreement": "The slab's 5 methods with dispersion agree on the sign, and span 0.50 eV, or 17% of r²SCAN+rVV10's value."}, {"quantity": "desorption energy of the by-product, which includes the surface's relaxation afterwards, with no barrier searched for", "eV": {"r²SCAN+rVV10": 0.88, "HSE06-D3(BJ)": 0.88, "optB88-vdW": 1.2, "rev-vdW-DF2": 0.79, "ωB97M-V": 0.94}, "agreement": "The slab's 5 methods with dispersion agree on the sign, and span 0.41 eV, or 47% of r²SCAN+rVV10's value."}], "notes": ["The search met a form of the surface 0.09 eV below the one that it began from, and energies count from the lower. A state that doesn't share that form may be too high by about as much."], "states": [{"state": "the path's start", "is": "a minimum", "energy_eV": 0.0, "lengths_Å": {"H95–O98": 2.06, "O94–Si79": 3.05, "O94–H95": 0.97, "O98–Si79": 1.61}}, {"state": "the path's end", "is": "a minimum", "energy_eV": 2.1, "lengths_Å": {"H95–O98": 0.96, "O94–Si79": 1.67, "O94–H95": 2.17, "O98–Si79": 2.99}, "bonded_neighbours_Å": {"Si79": "O68 1.64, O80 1.64, O70 1.66, O94 1.67, Si72 2.35", "O94": "Si72 1.66, Si79 1.67", "H95": "O98 0.96", "O98": "H95 0.96, Si137 1.66"}, "bader_charges_e": {"Si79": 3.31, "O94": -1.66, "H95": 0.61, "O98": -1.45}, "gap_eV": {"r²SCAN+rVV10": 5.34, "HSE06-D3(BJ)": 6.31}, "dipole_e_Å": -0.56, "other_bonds_since_the_reactants": "Si72–Si79 formed"}, {"state": "the surface after the step", "is": "a minimum", "lengths_Å": {"O94–Si79": 1.66}, "bonded_neighbours_Å": {"Si79": "O68 1.64, O80 1.64, O94 1.66, O70 1.66, Si72 2.34", "O94": "Si79 1.66, Si72 1.67"}, "bader_charges_e": {"Si79": 3.31, "O94": -1.65}, "gap_eV": {"r²SCAN+rVV10": 5.35, "HSE06-D3(BJ)": 6.24}, "band_edges_from_the_vacuum_eV": {"r²SCAN+rVV10": {"highest_filled": -7.7, "lowest_empty": -2.35}, "HSE06-D3(BJ)": {"highest_filled": -8.37, "lowest_empty": -2.13}}, "dipole_e_Å": -0.8, "other_bonds_since_the_reactants": "Si72–Si79 formed"}, {"state": "the leaving gas", "is": "a molecule of SiC₅H₁₁OF₃", "lengths_Å": {"H95–O98": 0.96}, "bonded_neighbours_Å": {"H95": "O98 0.96", "O98": "H95 0.96, Si137 1.66"}, "bader_charges_e": {"H95": 0.59, "O98": -1.43}, "homo_lumo_gap_eV": {"r²SCAN+rVV10": 6.68, "HSE06-D3(BJ)": 7.07}}], "positions_Å": {"the surface after the step": "O68 11.59 6.38 13.06; O70 9.50 7.71 14.42; Si72 8.64 6.28 14.60; Si79 10.91 6.84 14.48; O80 12.05 7.66 15.32; O94 10.07 5.50 14.97"}}], "rates": {"about": "Rates are by transition-state theory, from each named method's energies on r²SCAN+rVV10's structures, with a value for each temperature. The spread is the range of the methods' logarithms. rev-vdW-DF2 and optB88-vdW are close kin, so their agreement shows little. Gases are ideal, with their translation, rigid rotation, symmetry number and spin. Calculated vibrations are r²SCAN+rVV10's harmonic ones, of the whole molecule and of the surface's light atoms that it engages. A small imaginary one counts as real, and any under 50 cm⁻¹ is raised to that. Every site is taken to cover 0.2 nm², to match the calculated one, to ignore its neighbours and to trap each molecule that strikes it while it's empty. Desorption follows from that by detailed balance. “At once” marks a constant over kT/h, about 10¹³ s⁻¹, where this theory fails and no spread is given. A reaction's rate is how fast an unreacted site is converted for good, if that were its only reaction. A layer's group that leaves as a molecule counts as lost only once it's in the gas. Tunnelling, other conformers and a weakly bound molecule's free gliding are left out, so the spread isn't the whole error. These are single steps on an ideal face, and not rates of growth.", "celsius": [150, 250, 350, 450], "reactions": [{"equation": "C₅H₁₀F₃OSi* + H* → C₅H₁₁F₃OSi", "note": "Its energy rises all the way to its products, with no transition state.", "vibrations": "calculated", "desorption_of_its_by_product": {"log10_prefactor_per_second_at_250_C": 17.9, "arrhenius_activation_energy_eV_at_250_C": {"r²SCAN+rVV10": 0.77, "rev-vdW-DF2": 0.68, "optB88-vdW": 1.09, "HSE06-D3(BJ)": 0.77, "ωB97M-V": 0.83}, "log10_rate_constant_per_second": {"r²SCAN+rVV10": [8.6, 10.4, 11.6, 12.4], "rev-vdW-DF2": [9.7, 11.3, 12.3, 13.1], "optB88-vdW": [4.8, 7.4, 9.0, 10.2], "HSE06-D3(BJ)": [8.7, 10.4, 11.6, 12.4], "ωB97M-V": [7.9, 9.8, 11.1, 12.0], "spread": [4.9, 3.9, 3.3, 2.9]}}, "log10_rate_per_site_per_second": {"r²SCAN+rVV10": [-14.8, -8.3, -3.9, -0.7], "rev-vdW-DF2": [-11.1, -5.3, -1.4, 1.3], "optB88-vdW": [-17.0, -10.0, -5.3, -1.9], "HSE06-D3(BJ)": [-13.8, -7.5, -3.2, -0.2], "ωB97M-V": [-15.5, -8.8, -4.3, -1.1], "spread": [5.9, 4.7, 3.9, 3.2]}}]}, "run_times": ["r²SCAN+rVV10 relaxation, with the learned potential PET-MAD choosing the steps, 3 runs (134 to 155 atoms): 43 to 221 s each on 16 vCPUs (AMD EPYC, Intel Xeon).", "r²SCAN+rVV10 single point, with a search for lower electronic states, 5 runs (134 to 155 atoms): 58 to 240 s each on 16 vCPUs (AMD EPYC, Intel Xeon).", "search for the step's paths with the learned potential PET-MAD and D3(BJ) (155 atoms): 5,625 s on 32 vCPUs (AMD EPYC).", "r²SCAN+rVV10 search for saddles and their ends in the DFT code, with the learned potential PET-MAD choosing the steps (155 atoms): 1,349 s on 16 vCPUs (AMD EPYC).", "r²SCAN+rVV10 relaxation of a molecule in the DFT code, with the learned potential PET-MAD choosing the steps (21 atoms): 40 s on 8 vCPUs (AMD EPYC).", "r²SCAN+rVV10 single point of a molecule in the DFT code, with a search for lower electronic states (21 atoms): 36 s on 8 vCPUs (AMD EPYC).", "rev-vdW-DF2 single point of a molecule in the DFT code, with a search for lower electronic states (21 atoms): 27 s on 8 vCPUs (AMD EPYC).", "optB88-vdW single point of a molecule in the DFT code, with a search for lower electronic states (21 atoms): 28 s on 8 vCPUs (AMD EPYC).", "HSE06-D3(BJ) single point of a molecule in the DFT code, with a search for lower electronic states (21 atoms): 65 s on 16 vCPUs (AMD EPYC).", "ωB97M-V single point of a molecule in the DFT code, with a search for lower electronic states (21 atoms): 114 s on 16 vCPUs (AMD EPYC).", "rev-vdW-DF2 single point, with a search for lower electronic states (155 atoms): 110 s on 16 vCPUs (Intel Xeon).", "optB88-vdW single point, with a search for lower electronic states (155 atoms): 185 s on 16 vCPUs (Intel Xeon).", "HSE06-D3(BJ) single point, with a search for lower electronic states (155 atoms): 488 s on 16 vCPUs (AMD EPYC).", "ωB97M-V single point, with a search for lower electronic states (155 atoms): 850 s on 16 vCPUs (Intel Xeon).", "rev-vdW-DF2 single points on 2 structures in the DFT code, with a search for lower electronic states (155 atoms): 124 s on 16 vCPUs (Intel Xeon).", "optB88-vdW single points on 2 structures in the DFT code, with a search for lower electronic states (155 atoms): 170 s on 16 vCPUs (Intel Xeon).", "HSE06-D3(BJ) single points on 2 structures in the DFT code, with a search for lower electronic states (155 atoms): 623 s on 16 vCPUs (AMD EPYC).", "ωB97M-V single points on 2 structures in the DFT code, with a search for lower electronic states (155 atoms): 1,427 s on 16 vCPUs (AMD EPYC).", "r²SCAN+rVV10 force constants by finite differences in the DFT code, 5 runs (134 to 155 atoms): 952 to 2,520 s each on 16 vCPUs (AMD EPYC, Intel Xeon).", "r²SCAN+rVV10 force constants by finite differences in the DFT code (21 atoms): 2,552 s on 8 vCPUs (Intel Xeon)."]}